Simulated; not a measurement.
{"formula": "Y2Ir2Ge", "space_group": "C2/c", "property": "electric field gradients and quadrupole couplings", "method": {"name": "r²SCAN", "program": "dft", "known_error": "These runs use's own PAW data, which differ from the ground state's."}, "notes": ["The gradients are for atoms at rest. Vzz is the tensor's principal value of largest size. A coupling is the size of eQVzz/h, for the isotope's tabulated quadrupole moment Q (Stone, IAEA, INDC(NDS)-0833, 2021).", "Spin–orbit coupling is left out, which can move the gradients at and beside Ir. In our tests it moved some heavy elements' by next to nothing, and Bi's in Bi₂Se₃ by over half."], "caution": "Some of these results are doubtful; see the notes after them.", "values": {"sites": {"Y": {"Vzz_1e21_V_per_m2": 7.63, "asymmetry": 0.99}, "Ir": {"Vzz_1e21_V_per_m2": -30.8, "asymmetry": 0.89, "Vzz_axis": "towards a neighbouring Ir", "isotope": "191Ir", "quadrupole_coupling_size_MHz": 608, "highest_NQR_line_MHz": 342}, "Ge": {"Vzz_1e21_V_per_m2": -5.01, "asymmetry": 0.46, "isotope": "73Ge", "quadrupole_coupling_size_MHz": 23.7, "highest_NQR_line_MHz": 3.89}}}, "structure": {"cell": {"a": 9.822, "b": 5.449, "c": 7.704, "beta": 102.9}, "sites": [["Y", "8f", 0.1477, 0.1444, 0.1492], ["Ir", "8f", 0.1336, 0.3651, 0.5003], ["Ge", "4e", 0, 0.6358, 0.25]], "relaxed_in": "r²SCAN", "starting_structure": "a calculated one from the Alexandria database"}, "ground_state": {"method": "r²SCAN", "program": "dft", "energy_above_hull_meV_per_atom": 5, "magnetic_order": "none"}, "notes_on_the_results": {"notes": ["By Löwdin's projections in the DFT code, Ir's d orbitals hold 8.13 electrons, and dxy + dx²−y² − (dxz + dyz)/2 − dz² is +0.16, with z along the axis of Vzz. These counts move charge from anions to cations, so they compare only between sites with like neighbours, and to about 0.03 electron. A positive imbalance makes Vzz more positive, but uneven p orbitals, which aren't counted, often outweigh it.", "The gradient at Ir is less sure than the known error says.", "At Y and Ge, a coarser mesh of k-points may change the gradient by up to a quarter, or by 0.04 × 10²¹ V/m² where it is small.", "Where the asymmetry is near 1, Vzz's sign and axis say little."]}, "run_times": {"this_property": ["r²SCAN single point with electric field gradients (10 atoms, 1,920 k-points): 51 s on 16 vCPUs (Intel Xeon).", "r²SCAN single point with electric field gradients on a coarser k-mesh as a check (10 atoms, 1,008 k-points): 2.4 min on 4 vCPUs (Intel Xeon).", "r²SCAN single point (10 atoms, 480 k-points): 16 s on 16 vCPUs (AMD EPYC).", "Together these used 27 vCPU-minutes."]}}